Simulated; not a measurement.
{"formula": "K3US4", "space_group": "P2/c", "property": "effective masses", "method": {"name": "r²SCAN+rVV10 without spin–orbit coupling or phonons, as the bare bands' conductivity masses, averaged over each edge's carriers at 300 K", "program": "The DFT code and BoltzTraP2 26.3.1"}, "notes": ["A carrier's mass is the harmonic mean over directions.", "The distance to the next band is the least at one k-point, among the states within 0.1 eV of the edge.", "The moments are held in their order, which a real crystal may have lost at 300 K. Another order, even of nearly the same energy, can halve or double a heavy mass.", "Values are capped at 50 mₑ. A heavier mass is only rough, and the interpolation's noise can make it far too light.", "In reality an actinide's 5f bands are much changed by spin–orbit coupling and by correlation, which are left out, so the figures for any edge that is made of them are only a rough guide.", "Coordinates of k are in the reciprocal axes of the conventional cell.", "The remaining notes are on the crystal's structure and ground state.", "A partly filled 5f shell has several states in r²SCAN, and a calculation can end in one that is up to 0.1 eV per atom above the lowest, with another gap and another ranking of the magnetic orders.", "The ground state's moments on uranium are the spins alone, without the orbital moments that spin–orbit coupling brings. The real moments on uranium, and their order, may be quite different, or they may vanish.", "r²SCAN puts the filled 5f levels of uranium too high and the empty ones too low, so the real gap may be much wider than r²SCAN's.", "With spin–orbit coupling a gap in r²SCAN+rVV10 is usually too narrow, so it needn't be nearer the real one than the gap without.", "r²SCAN+rVV10 can choose the wrong magnetic order, or give one to a crystal that really has none."], "caution": "Some of these results are doubtful; see the notes after them.", "structure": {"cell": {"a": 7.674, "b": 8.683, "c": 7.171, "beta": 109.56}, "sites": [["K", "2e", 0, 0.1169, 0.25], ["K", "2e", 0, 0.613, 0.25], ["K", "2f", 0.5, 0.3852, 0.25], ["U", "2f", 0.5, 0.8773, 0.25], ["S", "4g", 0.2801, 0.3269, 0.5425], ["S", "4g", 0.3063, 0.0998, 1.0003]], "relaxed_in": "r²SCAN+rVV10", "starting_structure": "a calculated one from the Alexandria database"}, "values": {"electron_mass_mₑ": "over 50", "electron_masses_by_direction_mₑ": {"along [10−1]": "over 50", "at 5° from [101]": "over 50", "along b": "over 50"}, "electron_density_of_states_mass_mₑ": 19, "effective_density_of_conduction_states_at_300_K_per_cm3": 2.1e+21, "conduction_bottom_at": "zone-boundary point k = (0.5, 0, 0)", "distance_to_the_next_conduction_band_of_its_spin_eV": 0.08, "hole_mass_mₑ": "over 50", "hole_masses_by_direction_mₑ": {"at 3° from the normal to the ab plane": "over 50", "along b": "over 50", "at 3° from a": "over 50"}, "hole_density_of_states_mass_mₑ": 26, "effective_density_of_valence_states_at_300_K_per_cm3": 3.3e+21, "valence_top_at": "zone-boundary point k = (0, 0.5, 0.5)", "distance_to_the_next_valence_band_of_its_spin_eV": 0.54}, "ground_state": {"method": "r²SCAN+rVV10", "program": "dft", "energy_above_hull_meV_per_atom": 0, "magnetic_order": "antiferromagnetic"}, "notes_on_the_results": {"notes": ["Electrons, whose edge lies at the zone-boundary point k = (0.5, 0, 0): 76 mₑ along [10−1], 160 at 5° from [101] and 360 along b, with a harmonic mean of 140. Their density-of-states mass, with all bands and valleys, is 19.2 mₑ. At the edge's own wavevector, the next band of its spin lies 0.18 eV higher. Among the states within 0.1 eV of the edge, that vertical distance falls to about 0.08 eV.", "Holes, whose edge lies at the zone-boundary point k = (0, 0.5, 0.5): 980 mₑ at 3° from the normal to the ab plane, 1200 along b and 1900 at 3° from a, with a harmonic mean of 1300. Their density-of-states mass, with all bands and valleys, is 25.7 mₑ. At the edge's own wavevector, the next band of its spin lies 0.58 eV lower. Among the states within 0.1 eV of the edge, that vertical distance falls to about 0.54 eV.", "The gap of these bands, 1.27 eV, is well under HSE06's, 2.66, so their edges may be other states than the real ones, or have other shapes."], "on_the_method": {"known_error": "We have no test on magnets or on bands as narrow as its electrons' and holes', whose masses depend strongly on the functional, and whose real carriers often hop as small polarons."}}, "run_times": {"this_property": ["r²SCAN+rVV10 single point with band energies, 4 runs (16 atoms, 90 k-points, spin-polarised): from 54 s (bands at 45 k-points) to 3.1 min (bands at 320 k-points) on 16 vCPUs (Intel Xeon), summing to 8.0 min.", "BoltzTraP2, band interpolation and Boltzmann transport (16 atoms, 10 bands, 45 irreducible k-points): 3 s on 4 vCPUs (AMD EPYC).", "Together these used 2.1 vCPU-hours."]}}